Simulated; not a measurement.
{"formula": "Fe2Rh3Ir4", "space_group": "C2/m", "property": "plasma frequency and Fermi velocity", "method": {"name": "r²SCAN", "program": "The DFT code and BoltzTraP2 26.3.1", "known_error": "In our tests on 28 metals, its plasma frequencies missed the measured ones by 13% in the median and were mostly too high, most of all in the magnets Fe and FeSn, at 1.7 and 2.6 times the measured."}, "notes": ["BoltzTraP2 interpolated the bands from 5347 irreducible k-points. The sums over the Fermi surface are at 300 K, without spin–orbit coupling. The plasma frequency is Drude's, unscreened. All electrons are taken to have one mean free path λ, which isn't calculated. Correlations that make electrons heavier are left out.", "These are the figures of the magnetic order that is given, and can change much with that order.", "The remaining notes are on the crystal's structure and ground state.", "r²SCAN puts the magnetic metals Cr, Fe and Co too low in energy beside many of their compounds, so one that has been made can seem unstable, most of all where that element is among its competing phases.", "r²SCAN can give a metal moments that are too large, or that the real one lacks, and can choose the wrong order."], "values": {"plasma_frequency_eV": 4.19, "rms_fermi_velocity_1e5_m_per_s": 3.18, "resistivity_times_mean_free_path_1e-16_ohm_m2": 10.3, "lowest_plasma_frequency_eV": 2.54, "highest_plasma_frequency_eV": 5.84, "resistivity_times_mean_free_path_along_best_axis_1e-16_ohm_m2": 5.79, "resistivity_times_mean_free_path_along_worst_axis_1e-16_ohm_m2": 21.4}, "structure": {"cell": {"a": 14.116, "b": 2.71, "c": 7.177, "beta": 115.63}, "sites": [["Fe", "4i", 0.3381, 0, 0.9969], ["Rh", "2a", 0, 0, 0], ["Rh", "4i", 0.1531, 0, 0.6901], ["Ir", "4i", 0.183, 0, 0.3337], ["Ir", "4i", 0.4792, 0, 0.663]], "relaxed_in": "r²SCAN", "starting_structure": "a calculated one from the Alexandria database"}, "ground_state": {"method": "r²SCAN", "program": "dft", "energy_above_hull_meV_per_atom": 46, "magnetic_order": "antiferromagnetic"}, "notes_on_the_results": {"notes": ["The plasma frequency is 5.84 eV along b, 3.46 at 11° from the normal to the bc plane and 2.54 at 11° from c, with a root mean square of 4.19. On their own k-mesh, these sums have 0.91 states per eV and atom at the Fermi level.", "The resistivity times λ is 5.79 × 10⁻¹⁶ Ω m² along b, 13.8 at 8° from the normal to the bc plane and 21.4 at 8° from c, with a harmonic mean of 10.3."]}, "run_times": {"this_property": ["r²SCAN single point with band energies, 39 runs (18 atoms, 400 k-points, spin-polarised): from 62 s (bands at 282 k-points) to 2.5 min (bands at 281 k-points) on 16 vCPUs (AMD EPYC), summing to 55 min.", "BoltzTraP2, band interpolation and Boltzmann transport, 4 runs (18 atoms, 46 bands): from 9 s (95 irreducible k-points) to 25 s (1,777 irreducible k-points) on 4 vCPUs (Intel Xeon), summing to 63 s.", "BoltzTraP2, band interpolation and Boltzmann transport (18 atoms, 46 bands, 5,347 irreducible k-points): 1.9 min on 32 vCPUs (AMD EPYC).", "Together these used 16 vCPU-hours."]}}